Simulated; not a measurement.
{"formula": "Fe3(PO4)2", "space_group": "P2_1/c", "property": "lattice thermal conductivity", "of": {"temperature_K": 300}, "method": {"name": "the phonons' Boltzmann equation with three-phonon, four-phonon and isotope scattering but none by spins, and wave-like tunnelling between branches, on forces from r²SCAN+U", "program": "The DFT code, phono3py 4.13 and FourPhonon 1.3, with our own scripts for the force constants", "known_error": "In our test of r²SCAN near 300 K on 44 crystals that are bonded in three dimensions, it lay typically 13% above single crystals' measured values and 50% above polycrystals', and one in ten was off by a factor of 2. None of those was a metal or a magnet, or held hydrogen."}, "notes": ["The conductivity is a mean over directions, for the perfect lattice as it is at 0 K, whether or not that survives to this temperature.", "The force constants were fitted to the forces in 70 randomly displaced supercells, with Born charges found by perturbation theory with PBEsol+U, on the crystal as relaxed in that, with a U of 3.5 eV on Fe.", "The strongest bonds set the cubic forces' share, which says little of a loosely held atom.", "The carriers' medians are weighted by the heat that each mode carries, and that of the free path needn't be the product of the other two. These medians follow whichever modes still carry the heat, so more scattering can raise them.", "Branches are counted from the lowest at each wavevector.", "The phonons' mesh has 189 wavevectors, and a listed mode's share of the heat is that of all its equivalent wavevectors together. The modes nearest Γ also stand for the longer waves that the mesh misses, so their shares, and those of the lowest frequencies, depend on the mesh.", "Tunnelling between branches is in the conductivity, and is left out of the shares of the heat and of the medians.", "The grains' walls are taken to scatter every phonon. The values by axis within one grain have the bulk crystal's tunnelling.", "An element's sites are numbered in the order in which the structure lists them.", "The heat capacity and the diffusivity too are the vibrations' alone.", "Wavevectors q are in the reciprocal axes of the conventional cell.", "The remaining notes are on the crystal's structure and ground state.", "In our tests on oxides, the gap in r²SCAN with a U missed measured ones by 0.5 eV on average, and was about as often too wide as too narrow.", "r²SCAN+U can choose the wrong magnetic order, or give one to a crystal that really has none."], "caution": "The crystal's structure or ground state is in some doubt; see the notes after the results.", "structure": {"cell": {"a": 6.051, "b": 4.805, "c": 10.446, "beta": 90.87}, "sites": [["Fe", "2a", 0, 0, 0], ["Fe", "4e", 0.2645, 0.0166, 0.7175], ["P", "4e", 0.2382, 0.5654, 0.8992], ["O", "4e", 0.0286, 0.7104, 0.8375], ["O", "4e", 0.2204, 0.2472, 0.8968], ["O", "4e", 0.2479, 0.6817, 0.0362], ["O", "4e", 0.4282, 0.6723, 0.8166]], "relaxed_in": "r²SCAN+U (U = 2.5 eV on Fe)", "starting_structure": "a measured one from the Crystallography Open Database"}, "values": {"conductivity_W_per_m_K": 4.6, "conductivity_by_axis_W_per_m_K": {"a": 4.6, "b": 5.1, "c": 4.0}, "principal_conductivities_W_per_m_K": [3.4, 5.1, 5.2], "isotopically_pure_conductivity_W_per_m_K": 4.6, "conductivity_in_100_nm_grains_W_per_m_K": 3.4, "conductivity_by_axis_within_one_100_nm_grain_W_per_m_K": {"a": 3.3, "b": 3.8, "c": 3.0}, "frequency_below_which_heat_is_carried_in_100_nm_grains_cm-1": {"50%": 76, "90%": 189}, "percent_of_heat_by_the_lowest_three_branches_in_100_nm_grains": 62, "lattice_thermal_diffusivity_mm2_per_s": 1.9, "isochoric_heat_capacity_MJ_per_m3_K": 2.43, "heat_carriers": {"median_free_path_nm": 34, "median_speed_km_per_s": 3.0, "median_lifetime_ps": 8.6, "percent_of_heat_capacity_that_carries_half_the_heat": 0.89}, "frequency_below_which_heat_is_carried_cm-1": {"50%": 62, "90%": 160}, "percent_of_heat_by_frequency_cm-1": {"0 to 25": 8, "25 to 50": 24, "50 to 75": 30, "75 to 100": 16, "100 to 125": 7, "125 to 150": 4, "150 to 175": 3, "175 to 200": 2, "200 to 225": 2, "over 225": 4}, "percent_of_heat_by_branch": {"1": 27, "2": 28, "3": 16, "4": 6, "5": 4, "6": 1, "7 to 78": 17}, "modes_that_carry_the_most_heat": [{"branch": 2, "at": "q = (0, 1/9, 1/3)", "equivalent_wavevectors": 4, "frequency_cm-1": 45, "speed_km_per_s": 3.4, "lifetime_ps": 27, "percent_of_heat": 3.8}, {"branch": 2, "at": "q = (1/7, 1/9, 0)", "equivalent_wavevectors": 4, "frequency_cm-1": 42, "speed_km_per_s": 3.7, "lifetime_ps": 26, "percent_of_heat": 3.5}, {"branch": 3, "at": "q = (0, 1/9, 0)", "equivalent_wavevectors": 2, "frequency_cm-1": 51, "speed_km_per_s": 6.2, "lifetime_ps": 17, "percent_of_heat": 3.4}, {"branch": 3, "at": "q = (1/7, 0, 0)", "equivalent_wavevectors": 2, "frequency_cm-1": 51, "speed_km_per_s": 6.4, "lifetime_ps": 15, "percent_of_heat": 3.3}, {"branch": 2, "at": "q = (1/7, 0, 0)", "equivalent_wavevectors": 2, "frequency_cm-1": 24, "speed_km_per_s": 3.0, "lifetime_ps": 62, "percent_of_heat": 3.1}, {"branch": 1, "at": "q = (0, 1/9, 0)", "equivalent_wavevectors": 2, "frequency_cm-1": 21, "speed_km_per_s": 2.8, "lifetime_ps": 65, "percent_of_heat": 2.6}, {"branch": 1, "at": "q = (1/7, 1/9, 0)", "equivalent_wavevectors": 4, "frequency_cm-1": 36, "speed_km_per_s": 3.3, "lifetime_ps": 21, "percent_of_heat": 2.2}, {"branch": 1, "at": "q = (1/7, 0, 0)", "equivalent_wavevectors": 2, "frequency_cm-1": 23, "speed_km_per_s": 3.2, "lifetime_ps": 39, "percent_of_heat": 2.1}], "heat_capacity_weighted_anharmonic_linewidth_percent_of_frequency": 2.3, "cubic_forces_at_classical_thermal_displacements_percent_of_harmonic": 14, "four_phonon_percent_of_heat_carrying_phonons_scattering": 8, "tunnelling_percent_of_conductivity": 9}, "ground_state": {"method": "r²SCAN+U", "program": "dft", "energy_above_hull_meV_per_atom": 0, "magnetic_order": "ferrimagnetic", "kind_of_order_is_decided_in_this_method": false}, "notes_on_the_results": {"notes": ["The direction of the lowest principal value lies 35° from c.", "The forces are those of the ferrimagnetic state that was calculated, at 0 K. Its spins or orbitals then have less symmetry than the crystal, so the fit averages the force constants over their domains, and misses the harmonic forces by 0.4%. Heat that the spins carry is left out, and so is their scattering of phonons. That scattering would lower the lattice's part, above all where the spins are disordered. In our test at 300 K, MnF₂, MnO and MnTe, and NiO and Fe₂O₃ with a U, came out at 0.7 to 1.4 times their measured conductivities, but Cr₂O₃ at 3.4 times.", "The conductivity would be 8% higher without four-phonon scattering, and unchanged in the relaxation-time approximation.", "Our own correction for the longest sound waves, which phono3py's mesh samples poorly, gives 15% of the conductivity.", "Tunnelling isn't calculated again for the mean values without four-phonon scattering, with one isotope of each element and in grains, but is held at 0.40 W/(m K).", "By the fitted force constants, the lowest optical mode at Γ is 80 cm⁻¹, moving the atoms mostly along a, with 48% of its kinetic energy on Fe (29% on Fe1 and 19% on Fe2), 34% on O (10% on O1) and 18% on P; and the lowest mode of the waves that double the cell, at q = (0, 0, 1/2), is 49 cm⁻¹, moving the atoms mostly along a, with 48% of its kinetic energy on Fe (30% on Fe2 and 18% on Fe1), 34% on O and 18% on P.", "A separate calculation of its harmonic spectrum, by frozen waves, found no imaginary mode at its own wavevectors.", "The remaining notes are on the crystal's structure and ground state.", "The magnetic order is undecided, since the lowest states are too close to rank with confidence."]}, "run_times": {"this_property": ["Drawing of randomly displaced supercells: 2 s on 4 vCPUs (Intel Xeon).", "r²SCAN+U single point, 74 runs (spin-polarised): from 37 s (104 atoms, 2 k-points) to 2.8 min (130 atoms, 6 k-points) on 16 vCPUs, summing to 1.7 h.", "PBEsol+U single point, 2 runs (26 atoms, 36 k-points, spin-polarised): 33 to 37 s each on 4 vCPUs (AMD EPYC).", "PBEsol+U single point (26 atoms, 120 k-points, spin-polarised): 62 s on 16 vCPUs (Intel Xeon).", "PBEsol+U search for the lowest filling of the orbitals (26 atoms, 8 k-points, spin-polarised, light settings): 38 s on 4 vCPUs (AMD EPYC).", "PBEsol+U relaxation (26 atoms, 36 k-points, spin-polarised, 6 steps): 22 s on 16 vCPUs (AMD EPYC).", "PBEsol+U single point with band energies, 2 runs (26 atoms, 120 k-points, spin-polarised): 28 s (bands at 5 k-points) and 47 s (bands at 92 k-points) on 16 vCPUs (AMD EPYC).", "PBEsol+U DFPT permittivity and Born charges with their ground state (26 atoms, 36 k-points, spin-polarised): 7.1 min on 16 vCPUs (AMD EPYC).", "phono3py and FourPhonon, phonon Boltzmann transport with three-phonon scattering and randomly sampled four-phonon processes, after a fit of force constants to given forces (26 atoms, 189 three-phonon q-points): 6.2 min on 16 vCPUs (Intel Xeon).", "Together these used 31 vCPU-hours."]}}